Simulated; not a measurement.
{"formula": "Ba2(BO3)Br", "space_group": "P-3m1", "property": "band gap under pressure", "method": {"name": "r²SCAN, from cells of slightly less and more volume with the shape and atoms relaxed, at 0 K", "program": "dft", "known_error": "In our tests of r²SCAN on nine mostly stiff crystals without moments, the gap's dE/d ln V was on average 1.0 eV from the measured one and its dE/dP 7 meV per GPa, though a soft crystal's error per GPa can be many times that."}, "notes": ["The remaining notes are on the crystal's structure and ground state.", "The gap in r²SCAN is typically 20 to 30% too narrow, by our tests."], "caution": "Some of these results are doubtful; see the notes after them.", "values": {"gap_slope_with_pressure_meV_per_GPa": 14.0, "gap_slope_with_log_volume_eV": -0.63, "least_direct_gap_slope_with_log_volume_eV": -0.63, "hydrostatic_bulk_modulus_GPa": 45.3}, "structure": {"cell": {"a": 5.527, "c": 11.089}, "sites": [["Ba", "2d", "1/3", "2/3", 0.0733], ["Ba", "2d", "1/3", "2/3", 0.7019], ["B", "2c", 0, 0, 0.1322], ["O", "6i", 0.1449, 0.8551, 0.8681], ["Br", "2d", "1/3", "2/3", 0.3874]], "relaxed_in": "r²SCAN", "starting_structure": "a calculated one from the Open Quantum Materials Database"}, "ground_state": {"method": "r²SCAN", "program": "dft", "energy_above_hull_meV_per_atom": 0, "band_gap_eV": 3.97, "magnetic_order": "none"}, "notes_on_the_results": {"notes": ["With 2% less and more volume (steps of 0.02 in ln V), and the shape and atoms relaxed, the pressure changes by +0.98 and −0.83 GPa, which is a bulk modulus of 45.3 GPa. Each 1% of volume changes a by 0.21% and c by 0.58%.", "The r²SCAN gap changes by +12 meV when squeezed and by −13 meV when stretched, so dE/d ln V is −0.63 eV and dE/dP is 14.0 meV per GPa.", "The gap stays direct, so the least direct gap has nearly the same slope.", "A slope of under 1 eV in the volume is within the method's error, so even its sign is unsure."]}, "run_times": {"this_property": ["r²SCAN relaxation in a fixed cell, 7 runs (14 atoms, 196 k-points): from 8 s (4 steps) to 16 s (5 steps) on 16 vCPUs (AMD EPYC), summing to 85 s.", "r²SCAN single point with band energies, 3 runs (14 atoms, bands at 37 k-points): from 15 s to 16 s (both of those: 36 k-points) on 4 vCPUs (AMD EPYC), summing to 47 s.", "Together these used 26 vCPU-minutes."]}}